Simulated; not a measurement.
{"formula": "In7GeIrO8", "space_group": "F-43m", "property": "core-level binding energy in X-ray photoemission", "of": {"line": "In 3d5/2"}, "method": {"name": "HSE06 without the valence electrons' spin–orbit coupling, with a core electron taken out of one atom in a supercell of 68 atoms, and the valence electrons relaxed (ΔSCF)", "program": "dft", "known_error": "In our tests without moments, this calculation in HSE06 put 15 measured lines of elements past Ti too low by 0.4 to 2.8 eV, so only differences between one element's crystals should be set against measurements."}, "notes": ["The hole leaves the supercell charged. The DFT code adds 0.29 eV for its periodic images, with the electrons' permittivity of 6.9 that it gives in r²SCAN.", "Counted from the valence band's top, an energy tells as much of that top as of the atom's charge, and a spectrum that is counted from the Fermi level would lie higher.", "The sites of In are numbered as the structure lists them, and a value without a site is the mean over its atoms.", "The energies are the calculation's own, with no measured line to set their scale. In the supercell, the DFT code's search for a lower state of the electrons was off. Satellites, vibrations and surfaces are left out.", "The remaining notes are on the crystal's structure and ground state.", "The gap of an oxide of Zn, Cd, In or tetravalent Sn in r²SCAN is often half the real one."], "values": {"binding_energy_from_the_valence_band_top_eV": 440.58, "binding_energy_from_the_valence_band_top_by_site_eV": {"In1": 441.68, "In2": 440.39}, "counted_from": "the valence band's top"}, "structure": {"cell": {"a": 10.162}, "sites": [["In", "4a", 0, 0, 0], ["In", "24g", 0.5007, 0.25, 0.25], ["Ge", "4b", 0.5, 0.5, 0.5], ["Ir", "4c", 0.25, 0.25, 0.25], ["O", "16e", 0.6011, 0.6011, 0.6011], ["O", "16e", 0.8796, 0.8796, 0.8796]], "relaxed_in": "r²SCAN", "starting_structure": "a calculated one from the Materials Project"}, "ground_state": {"method": "r²SCAN", "program": "dft", "energy_above_hull_meV_per_atom": 0, "magnetic_order": "none"}, "notes_on_the_results": {"notes": ["The same calculation in plain r²SCAN gives a mean of 443.24 eV. Part of that difference is the core's own, and alike in all of the element's crystals."]}, "run_times": {"this_property": ["HSE06 single point (17 atoms, 32 k-points): 24 s on 16 vCPUs (AMD EPYC).", "r²SCAN DFPT permittivity and Born charges with their ground state (17 atoms, 5×5×5 k-mesh, 5×5×5 k-mesh for the density and further k-points of its own for the field's response): 56 s on 16 vCPUs (AMD EPYC).", "pydefect, image-charge correction: 2 s on 4 vCPUs (Intel Xeon).", "HSE06 ΔSCF core-level binding energy from a ground state and a spin-polarised core-hole run, 2 runs (68 atoms, 2×2×2 k-mesh): 11 to 22 min each on 32 vCPUs.", "r²SCAN single point (17 atoms, 32 k-points): 7 s on 4 vCPUs (AMD EPYC).", "r²SCAN ΔSCF core-level binding energy from a ground state and a spin-polarised core-hole run, 2 runs (68 atoms, 2×2×2 k-mesh): 36 to 89 s each on 16 vCPUs (AMD EPYC).", "Together these used 19 vCPU-hours."]}}